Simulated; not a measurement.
{"formula": "Zr2IrAl", "space_group": "P2_1/m", "property": "plasma frequency and Fermi velocity", "method": {"name": "r²SCAN", "program": "The DFT code and BoltzTraP2 26.3.1", "known_error": "In our tests on 28 metals, its plasma frequencies missed the measured ones by 13% in the median and were mostly too high, most of all in the magnets Fe and FeSn, at 1.7 and 2.6 times the measured."}, "notes": ["BoltzTraP2 interpolated the bands from 1014 irreducible k-points. The sums over the Fermi surface are at 300 K, without spin–orbit coupling. The plasma frequency is Drude's, unscreened. All electrons are taken to have one mean free path λ, which isn't calculated. Correlations that make electrons heavier are left out."], "structure": {"cell": {"a": 5.68, "b": 4.353, "c": 6.758, "beta": 113.59}, "sites": [["Zr", "2e", 0.1695, 0.25, 0.4161], ["Zr", "2e", 0.2333, 0.25, 0.9183], ["Ir", "2e", 0.6477, 0.25, 0.3056], ["Al", "2e", 0.6622, 0.25, 0.7697]], "relaxed_in": "r²SCAN", "starting_structure": "a calculated one from the Alexandria database"}, "values": {"plasma_frequency_eV": 2.91, "rms_fermi_velocity_1e5_m_per_s": 2.89, "resistivity_times_mean_free_path_1e-16_ohm_m2": 18.4, "lowest_plasma_frequency_eV": 2.44, "highest_plasma_frequency_eV": 3.37, "resistivity_times_mean_free_path_along_best_axis_1e-16_ohm_m2": 14.2, "resistivity_times_mean_free_path_along_worst_axis_1e-16_ohm_m2": 23.9}, "ground_state": {"method": "r²SCAN", "program": "dft", "energy_above_hull_meV_per_atom": 79, "magnetic_order": "none"}, "notes_on_the_results": {"notes": ["The plasma frequency is 3.37 eV along b, 2.83 at 6° from c and 2.44 at 6° from the normal to the bc plane, with a root mean square of 2.91. On their own k-mesh, these sums have 0.74 states per eV and atom at the Fermi level.", "The resistivity times λ is 14.2 × 10⁻¹⁶ Ω m² along b, 19.8 at 5° from c and 23.9 at 5° from the normal to the bc plane, with a harmonic mean of 18.4."]}, "run_times": {"this_property": ["r²SCAN single point with band energies, 5 runs (8 atoms, 294 k-points): from 12 s (bands at 145 k-points) to 26 s (bands at 1,014 k-points) on 16 vCPUs (Intel Xeon), summing to 83 s.", "BoltzTraP2, band interpolation and Boltzmann transport, 3 runs (8 atoms, 4 bands): from 3 s (145 irreducible k-points) to 5 s (1,014 irreducible k-points) on 4 vCPUs, summing to 11 s.", "Together these used 23 vCPU-minutes."]}}